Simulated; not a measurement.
{"formula": "Li3MnU3S8", "space_group": "R-3m", "property": "magnetic ground state among collinear orders", "method": {"name": "r²SCAN", "program": "dft", "known_error": "On compounds of Ce, Yb and the actinides in our tests, it told rightly whether a magnet has a net moment or is an antiferromagnet in 29 of 41, and gave moments to 30 of 43 that have no magnetic order. Its competing phases and elements may have used any of our builds. Put on one zero, their energies agreed within 0.13 meV per atom in nine of ten, but about one magnetic run in fifty ended in another state."}, "notes": ["The moments are spins alone, and a site's is that within a sphere whose radius is about 0.4 of its atom's shortest bond.", "A label such as S1 counts that element's sites, in the structure's order.", "The values with spin–orbit coupling rest on a further run, with no atom moved and the spins started along c. All the others leave it out. A small change in an actinide's spin doesn't show that the coupling matters little.", "The polarisation is averaged over about 0.1 eV.", "A partly filled 5f shell has several states in r²SCAN, and a calculation can end in one that is up to 0.1 eV per atom above the lowest, with another gap and another ranking of the magnetic orders.", "The moments on uranium are the spins alone, without the orbital moment, which opposes the spin and is usually as large or larger. The real moments on uranium, and their order, may be quite different, or they may vanish.", "Without a U, r²SCAN can turn an insulating sulfide or selenide with moments into a metal, as r²SCAN did GaV₄S₈ in our tests, though most such metals had no gap in HSE06 either.", "r²SCAN can give a metal moments that are too large, or that the real one lacks, and can choose the wrong order."], "caution": "Some of these results are doubtful; see the notes after them.", "structure": {"cell": {"a": 7.829, "c": 18.377}, "sites": [["Li", "9d", 0.5, 0, 0.5], ["Mn", "3a", 0, 0, 0], ["U", "9e", 0.5, 0, 0], ["S", "6c", 0, 0, 0.2483], ["S", "18h", 0.1611, 0.8389, 0.0796]], "relaxed_in": "r²SCAN", "starting_structure": "a calculated one from the Alexandria database"}, "values": {"magnetic_order": "ferromagnetic", "kind_of_order_is_decided_in_this_method": false, "net_moment_μB_per_formula_unit": 12.0, "magnetisation_T": 0.43, "site_moments_μB": {"Mn": 4.36, "U": 2.16, "S1": -0.05}, "spin_polarisation_at_fermi_level_percent": 100, "whole_band_gap_of_the_insulating_spin_eV": 2.8, "with_spin_orbit": {"sizes_of_spin_moments_μB": {"Mn": 4.37, "U": 2.02}, "net_spin_moment_μB_per_formula_unit": 11.66}, "without_it_on_the_same_k_points": {"sizes_of_spin_moments_μB": {"Mn": 4.36, "U": 2.16}, "net_spin_moment_μB_per_formula_unit": 12.0}, "list_of_orders": [{"order": "parallel spins", "energy_meV_per_magnetic_atom": 0}, {"order": "spins opposed in none of the Mn–U pairs at 3.91 Å and half at 6.53 Å", "energy_meV_per_magnetic_atom": 0.7}, {"order": "spins opposed in none of the Mn–U pairs at 3.91 Å and all at 6.53 Å", "energy_meV_per_magnetic_atom": 1.7}, {"order": "Mn opposed to U (spins opposed in all of the Mn–U pairs at 3.91 Å and all at 6.53 Å)", "energy_meV_per_magnetic_atom": 7.2}]}, "ground_state": {"method": "r²SCAN", "program": "dft", "energy_above_hull_meV_per_atom": 50}, "notes_on_the_results": {"notes": ["By their coarse meshes of k-points, the list's energies can be several meV off.", "The magnetic order is undecided, since the lowest states are too close to rank with confidence. One of them has opposed spins and no net moment, and the values are for another.", "This is the lowest state found from seven collinear starts. The list's distances and energies, per Mn or U atom, are from rougher runs with fewer k-points, on the structure relaxed from parallel spins. With the full k-points, and relaxed only where that promised a gain, the best other state of short period (spins opposed in none of the pairs at 3.91 Å and all at 6.53 Å) lies 1.4 meV per Mn or U atom higher. An order that turns over less often, as with two layers up and two down, or unevenly, as with one spin in four, lies closer to parallel spins, at +0.6 meV per Mn or U atom with the full k-points, but isn't counted as the best other state. The list leaves out further states, from +8.2 up.", "It is a half-metal, with its gap in the minority spin. r²SCAN puts the filled 5f levels of uranium too high and the empty ones too low, which can close a gap, and then makes its magnetic order and spin polarisation unreliable."]}}